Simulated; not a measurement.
{"material": "amorphous SiO₂/largely crystalline HfO₂ with an oxide layer of 75% U and 25% Yb", "family": "dipole layers between amorphous silica and largely crystalline hafnia", "design": {"dopant": "U", "codopant": "Yb", "share": 25}, "added_cations_1e14_per_cm2": {"U": 5.44, "Yb": 1.81}, "method": "Learned potentials made this structure. NEP89 quenched the two films, and PET-MAD relaxed them, and then, with every mass set to 25 u, melted the middle of the stack at 5000 K, held it at 3200 K for 4.5 ps, cooled it to 1400 K in 9 ps and then to 100 K, and relaxed it. r²SCAN in VASP at 420 eV (PAW, Γ point, dipole correction) then relaxed it for up to 12 steps, towards 0.12 eV/Å. Atoms tagged 0 stayed where the potentials put them, and those tagged 2 moved as one body. A threshold shift is the vacuum step of a blank, which is the same stack with a layer of HfO₂, less this stack's. The learned potential is poor for open 4f shells, so it melted Lu in place of Yb, and only the DFT relaxation tells the two apart. There Yb is trivalent, with its 4f electrons held in the core, so their levels are left out of the gap. Our DFT code has no PAW file of Eu, Gd or Yb with 4f in the core, so VASP calculated these cells. The undoped ones are our DFT code's.", "check_against_measurements": "This method missed its check: for six elements, differences between mean shifts were 0.32 V off, where 0.25 was allowed and predicting no change gives 0.44. That supports a large change's direction, and not its size. The other quantities are unchecked. No measured shift was compared for U. No measured shift was compared for Yb.", "limits": "There is no silicon channel, gate metal or fixed charge, and the layer was put at the interface by hand. The potentials have no explicit long-range electrostatics. PET-MAD's energies favour large dipoles more than r²SCAN's do, so it probably exaggerates differences between layers. The slab's free faces can set its gap. The melt's height is fixed by an assumed volume for each oxide, which the added thickness mostly repeats.", "note": "This is one small glass. Its step scatters from glass to glass by 0.6 to 1.2 V, depending on the layer, so only the mean of many is a prediction. A state's shares are of its weight inside VASP's PAW spheres, and another division would give other shares.", "zero_of_the_shifts": "The blank only adds HfO₂ to HfO₂, which should shift nothing, yet its vacuum step lies 0.26 ± 0.05 V from that of the stack with no layer, for an unknown cause. So the zero of these shifts is unsure by about that much, and those from the blank were mostly more negative than the measured ones. This layer's mean shift is negative from the blank and positive from the stack with no layer, so the calculation doesn't show which way it moves a threshold.", "threshold_shift_of_all_cells_V": {"mean": -0.079, "standard_error": 0.065, "cells": 127, "mean_from_the_stack_with_no_layer": 0.186}, "r2SCAN": {"vacuum_step_hafnia_less_silica_eV": -1.192, "slab_gap_eV": 1.34, "highest_filled_state_shares": {"O": 0.94, "Si": 0.0, "Hf": 0.06, "Yb": 0.0, "U": 0.0}, "lowest_empty_state_shares": {"O": 0.01, "Si": 0.0, "Hf": 0.0, "Yb": 0.0, "U": 0.98}, "threshold_shift_V": -0.503, "largest_force_left_eV_per_angstrom": 0.128, "dopants": {"U": {"effective_coordination_number": 4.5, "oxygen_bond_angstrom": 2.015, "share_of_its_oxygens_on_Si": 0.08, "share_of_its_oxygens_on_Hf": 0.65}, "Yb": {"effective_coordination_number": 5.39, "oxygen_bond_angstrom": 2.255, "share_of_its_oxygens_on_Si": 0.55, "share_of_its_oxygens_on_Hf": 0.36}}, "Si_O_Si_bridges": 44, "oxygens_on_one_Si": 8, "O_O_bonds": 0}, "structure_from_the_learned_potentials": {"cell_angstrom": [10.5, 10.5, 30.0], "elements": "O O O O O Si Si O O O O O O O Si O O Si O O O Si Si Si Si O O Si O O O Si O Si O O O O O O O Si O O O Si O Si O O Si Si O O Si O Si O O Si Si O O O Si O Si O O Si O Si O O O O Hf Hf O Hf Hf O O O O O O O O Hf O O Hf Hf O Hf O Hf Hf O O O Hf O Hf Hf O Hf O Hf O O O O Hf O Hf Hf O Hf O Hf O Hf O O O O O O O O O O O O O O O Hf Hf Hf O O O O Yb O Yb O U O U U O O O O O O O O O O O U O O O U O U O", "tags": "00010000110000011110000101110100111110010010011010111110110100111001111021121221221111122221212221111121122211212212122211121112221211222121211211111111111111111111111111111", "positions_angstrom": [[8.595, 2.858, 5.121], [7.49, 2.323, 7.432], [4.572, 2.184, 7.716], [3.712, 6.503, 12.399], [8.938, 7.068, 8.373], [7.246, 3.088, 6.022], [4.482, 1.883, 6.127], [7.182, 4.684, 6.305], [6.992, 2.276, 15.763], [5.497, 10.434, 8.716], [0.291, 10.341, 7.786], [3.583, 8.041, 5.669], [9.866, 8.601, 6.08], [5.073, 6.066, 6.234], [10.054, 2.414, 5.724], [9.827, 4.532, 11.476], [1.822, 4.888, 11.849], [4.846, 1.414, 9.097], [0.538, 9.505, 12.337], [5.875, 2.416, 5.443], [7.478, 7.368, 6.271], [3.532, 6.531, 6.273], [8.811, 2.454, 8.354], [5.739, 8.644, 11.033], [6.568, 6.095, 6.808], [8.594, 3.715, 9.329], [3.482, 0.673, 9.698], [4.756, 0.514, 12.815], [2.935, 6.519, 7.794], [3.45, 5.143, 9.877], [10.207, 0.818, 5.386], [3.209, 9.513, 6.257], [4.616, 5.986, 15.734], [10.029, 8.574, 11.554], [1.321, 2.762, 17.026], [6.006, 4.284, 14.424], [9.03, 1.155, 9.285], [2.65, 5.409, 5.46], [6.499, 6.269, 8.429], [5.592, 2.377, 10.132], [4.184, 0.282, 5.882], [2.167, 3.931, 6.001], [0.921, 5.536, 9.473], [8.343, 9.506, 7.898], [10.048, 2.59, 7.334], [7.62, 6.926, 9.38], [3.18, 0.766, 12.524], [9.527, 10.202, 8.796], [7.876, 5.916, 10.595], [0.786, 3.398, 5.297], [3.413, 5.203, 11.533], [6.229, 8.849, 16.115], [9.796, 9.268, 10.089], [4.359, 8.485, 10.144], [0.557, 5.539, 11.073], [2.064, 4.099, 7.635], [4.043, 9.723, 9.128], [5.562, 10.111, 11.685], [1.741, 9.798, 5.662], [8.382, 4.392, 10.776], [8.673, 8.107, 7.104], [3.147, 9.31, 7.859], [0.109, 7.069, 11.364], [4.612, 8.542, 16.222], [7.441, 7.799, 13.276], [3.262, 2.797, 5.596], [2.335, 5.307, 8.706], [6.983, 8.264, 10.06], [4.547, 4.078, 11.884], [5.729, 3.034, 11.618], [8.595, 8.477, 12.387], [0.245, 10.005, 6.196], [4.081, 2.667, 24.812], [2.415, 8.779, 14.221], [1.31, 9.409, 17.363], [1.64, 2.666, 24.872], [0.704, 6.213, 18.002], [2.789, 4.415, 24.447], [9.289, 7.915, 22.858], [1.551, 0.202, 13.534], [0.201, 6.165, 23.348], [9.33, 9.67, 24.808], [7.995, 0.287, 13.764], [5.531, 9.716, 21.247], [0.397, 4.514, 19.123], [2.715, 5.211, 18.066], [6.998, 7.965, 17.194], [9.329, 2.67, 24.811], [6.888, 2.667, 24.865], [2.788, 0.915, 24.446], [6.569, 0.918, 23.047], [6.075, 0.723, 18.858], [8.035, 4.417, 24.439], [3.924, 6.786, 17.403], [1.64, 9.664, 24.871], [0.202, 2.667, 23.342], [9.292, 0.924, 22.855], [9.625, 4.476, 20.628], [6.661, 0.819, 20.733], [8.233, 10.014, 20.832], [0.045, 10.041, 15.162], [8.266, 1.896, 19.759], [2.788, 7.914, 24.448], [10.465, 2.694, 21.221], [9.169, 8.08, 20.738], [5.45, 6.168, 23.338], [6.565, 4.418, 23.048], [8.036, 7.916, 24.44], [9.892, 7.278, 16.558], [9.834, 0.879, 20.541], [4.041, 0.918, 22.861], [2.086, 7.107, 16.607], [6.889, 6.168, 24.864], [4.082, 9.67, 24.818], [5.258, 7.891, 20.539], [4.04, 7.921, 22.861], [0.892, 8.24, 15.407], [8.038, 0.918, 24.438], [1.317, 0.916, 23.056], [0.204, 9.665, 23.341], [4.136, 8.198, 18.958], [5.806, 4.344, 20.049], [9.056, 3.736, 14.254], [5.451, 2.667, 23.339], [7.291, 3.583, 11.683], [2.856, 9.978, 20.766], [8.748, 10.311, 18.007], [1.315, 4.418, 23.061], [1.642, 6.165, 24.879], [4.084, 6.168, 24.815], [0.152, 9.499, 21.008], [6.889, 9.668, 24.866], [3.909, 3.414, 19.618], [3.036, 0.858, 18.126], [9.286, 4.423, 22.856], [4.037, 4.421, 22.858], [9.33, 6.166, 24.82], [0.572, 0.9, 18.956], [1.317, 7.912, 23.059], [0.62, 0.777, 16.72], [5.45, 9.668, 23.342], [7.592, 6.501, 18.304], [5.94, 2.677, 21.179], [6.566, 7.918, 23.049], [6.777, 8.429, 14.633], [9.363, 1.729, 16.357], [4.165, 0.646, 16.169], [7.182, 7.676, 20.047], [4.216, 7.639, 14.063], [0.224, 6.786, 14.173], [5.866, 4.071, 16.204], [1.5, 7.619, 19.268], [8.678, 1.894, 14.115], [2.11, 9.564, 19.194], [4.803, 10.316, 14.252], [2.189, 0.888, 15.409], [6.356, 10.415, 16.421], [0.046, 1.629, 13.394], [6.025, 7.723, 12.394], [7.788, 5.256, 16.652], [10.189, 6.262, 21.292], [0.142, 4.906, 16.368], [5.645, 1.9, 12.772], [7.981, 6.366, 13.799], [5.305, 5.978, 21.166], [9.374, 5.713, 15.189], [5.555, 5.832, 18.465], [7.778, 4.863, 19.865], [4.141, 2.806, 16.576], [2.602, 3.081, 18.313], [9.429, 6.979, 19.004], [7.635, 1.256, 17.619], [6.32, 3.365, 18.05]]}, "structure_after_r2SCAN": {"cell_angstrom": [10.5, 10.5, 30.0], "elements": "O O O O O Si Si O O O O O O O Si O O Si O O O Si Si Si Si O O Si O O O Si O Si O O O O O O O Si O O O Si O Si O O Si Si O O Si O Si O O Si Si O O O Si O Si O O Si O Si O O O O Hf Hf O Hf Hf O O O O O O O O Hf O O Hf Hf O Hf O Hf Hf O O O Hf O Hf Hf O Hf O Hf O O O O Hf O Hf Hf O Hf O Hf O Hf O O O O O O O O O O O O O O O Hf Hf Hf O O O O Yb O Yb O U O U U O O O O O O O O O O O U O O O U O U O", "tags": "00010000110000011110000101110100111110010010011010111110110100111001111021121221221111122221212221111121122211212212122211121112221211222121211211111111111111111111111111111", "positions_angstrom": [[8.595, 2.858, 5.121], [7.49, 2.323, 7.432], [4.572, 2.184, 7.716], [3.966, 6.481, 12.415], [8.938, 7.068, 8.373], [7.246, 3.088, 6.022], [4.482, 1.883, 6.127], [7.182, 4.684, 6.305], [7.363, 2.242, 15.64], [5.527, 10.42, 8.652], [0.291, 10.341, 7.786], [3.583, 8.041, 5.669], [9.866, 8.601, 6.08], [5.073, 6.066, 6.234], [10.054, 2.414, 5.724], [9.909, 4.517, 11.447], [1.921, 4.988, 11.89], [4.891, 1.398, 9.079], [0.795, 9.467, 12.248], [5.875, 2.416, 5.443], [7.478, 7.368, 6.271], [3.532, 6.531, 6.273], [8.811, 2.454, 8.354], [5.887, 8.654, 10.982], [6.568, 6.095, 6.808], [8.627, 3.732, 9.31], [3.542, 0.65, 9.706], [4.986, 0.445, 12.75], [2.935, 6.519, 7.794], [3.472, 5.162, 9.877], [10.207, 0.818, 5.386], [3.209, 9.513, 6.257], [5.165, 5.908, 15.734], [10.183, 8.604, 11.518], [1.778, 2.555, 17.035], [6.446, 4.204, 14.326], [9.019, 1.154, 9.293], [2.65, 5.409, 5.46], [6.499, 6.269, 8.429], [5.664, 2.33, 10.132], [4.184, 0.282, 5.882], [2.167, 3.931, 6.001], [0.936, 5.525, 9.48], [8.343, 9.506, 7.898], [10.048, 2.59, 7.334], [7.649, 6.892, 9.367], [3.41, 0.683, 12.502], [9.527, 10.202, 8.796], [7.908, 5.904, 10.6], [0.786, 3.398, 5.297], [3.522, 5.223, 11.533], [6.615, 8.757, 16.142], [9.878, 9.288, 10.074], [4.465, 8.495, 10.154], [0.629, 5.549, 11.085], [2.064, 4.099, 7.635], [4.089, 9.704, 9.111], [5.8, 10.15, 11.565], [1.741, 9.798, 5.662], [8.452, 4.393, 10.766], [8.673, 8.107, 7.104], [3.147, 9.31, 7.859], [0.153, 7.064, 11.356], [4.981, 8.492, 16.273], [7.69, 7.769, 13.226], [3.262, 2.797, 5.596], [2.335, 5.307, 8.706], [7.101, 8.276, 10.002], [4.61, 4.032, 11.86], [5.814, 3.006, 11.61], [8.772, 8.582, 12.376], [0.245, 10.005, 6.196], [4.812, 2.442, 24.677], [2.745, 8.725, 14.142], [1.823, 9.285, 17.249], [2.371, 2.441, 24.738], [1.212, 5.966, 17.869], [3.52, 4.19, 24.312], [10.02, 7.69, 22.723], [1.808, 0.089, 13.507], [0.932, 5.94, 23.213], [10.061, 9.445, 24.673], [8.305, 0.278, 13.829], [6.218, 9.51, 21.138], [0.944, 4.313, 19.014], [3.217, 5.003, 17.953], [7.411, 7.873, 17.205], [10.06, 2.445, 24.676], [7.619, 2.442, 24.73], [3.519, 0.69, 24.311], [7.3, 0.693, 22.912], [6.738, 0.51, 18.778], [8.766, 4.192, 24.304], [4.376, 6.631, 17.397], [2.371, 9.439, 24.736], [0.934, 2.442, 23.207], [10.023, 0.699, 22.72], [10.207, 4.256, 20.536], [7.33, 0.601, 20.636], [8.907, 9.794, 20.704], [0.428, 9.864, 15.13], [8.916, 1.677, 19.664], [3.52, 7.689, 24.313], [11.128, 2.492, 21.099], [9.786, 7.852, 20.648], [6.182, 5.943, 23.203], [7.296, 4.193, 22.913], [8.767, 7.691, 24.305], [10.323, 7.139, 16.486], [10.475, 0.678, 20.477], [4.772, 0.693, 22.726], [2.59, 6.902, 16.465], [7.62, 5.943, 24.729], [4.813, 9.445, 24.683], [5.817, 7.686, 20.544], [4.771, 7.696, 22.726], [1.355, 8.12, 15.413], [8.769, 0.693, 24.303], [2.048, 0.691, 22.922], [0.935, 9.44, 23.206], [4.698, 7.942, 18.968], [6.421, 4.11, 19.931], [9.457, 3.762, 14.079], [6.182, 2.442, 23.204], [7.38, 3.551, 11.666], [3.493, 9.794, 20.642], [9.432, 10.33, 17.671], [2.046, 4.193, 22.926], [2.373, 5.94, 24.744], [4.816, 5.943, 24.68], [0.821, 9.257, 20.844], [7.621, 9.443, 24.731], [4.512, 3.251, 19.488], [3.664, 0.713, 18.084], [10.017, 4.198, 22.721], [4.769, 4.196, 22.723], [10.061, 5.942, 24.684], [1.192, 0.699, 18.886], [2.048, 7.687, 22.924], [0.926, 0.618, 16.669], [6.182, 9.443, 23.207], [8.115, 6.386, 18.252], [6.602, 2.456, 21.055], [7.298, 7.693, 22.914], [7.014, 8.275, 14.629], [9.764, 1.77, 16.166], [4.535, 0.518, 16.04], [7.762, 7.471, 19.989], [4.574, 7.656, 14.041], [0.638, 6.708, 14.112], [6.296, 4.046, 16.136], [2.111, 7.408, 19.047], [8.947, 1.938, 13.975], [2.665, 9.369, 19.095], [5.105, 10.113, 14.119], [2.525, 0.76, 15.372], [6.782, 10.344, 16.334], [0.322, 1.523, 13.397], [6.25, 7.757, 12.359], [8.218, 5.188, 16.528], [10.825, 6.031, 21.157], [0.553, 4.768, 16.261], [5.788, 1.877, 12.783], [8.353, 6.366, 13.694], [5.996, 5.754, 21.05], [9.776, 5.656, 15.078], [6.096, 5.549, 18.299], [8.375, 4.681, 19.727], [4.593, 2.704, 16.553], [3.122, 2.861, 18.27], [9.992, 6.795, 18.9], [8.124, 1.227, 17.486], [6.963, 3.099, 17.989]]}, "run_times": ["melt and quench of 2 cells with the learned potential PET-MAD, 64 runs (173 atoms): 2,969 to 5,810 s each on 4 vCPUs (AMD EPYC, Intel Xeon).", "r²SCAN relaxation in VASP, 127 runs (173 atoms): 1,730 to 6,597 s each on 16 vCPUs (AMD EPYC, Intel Xeon).", "HSE06 single point in VASP, 4 runs (173 atoms): 1,782 to 3,195 s each on 16 vCPUs (AMD EPYC, Intel Xeon).", "r²SCAN relaxation in VASP, with no result as it passed its time limit: 24,004 s on 16 vCPUs (Intel Xeon)."]}